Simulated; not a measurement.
{"step": "ZrHCp2Cl* → ZrCp2Cl* + H*", "abbreviations": {"Cp": "cyclopentadienyl, C5H5"}, "face": "D0₂₃-ZrAl₃(110)", "about": "Part of a network of reactions for the thermal atomic layer deposition of ZrAl3 on itself. The slab was cut from the crystal at rev-vdW-DF2's lattice (a = 4.007, c = 17.296 Å), and is 8.6 Å thick, with its lowest 57% of atoms held and Al outermost. In rev-vdW-DF2 it had the lowest surface energy of 26 endings of 5 low-index faces that aren't polar, each in its smallest cell, at chemical potentials midway between those of the film's equilibria with its two neighbouring solids. In rev-vdW-DF2's tests of this slab with Cl, CO and an adatom, a finer k-mesh than the energies' moved an energy of adsorption by up to 0.03 eV (1.9%), a wider cell (where the site was the same) by 0.01 eV (0.7%), and more held layers by 0.05 eV (3.6%), where the percentages are of those energies' mean size. The film is taken to be this form of the crystal, though it may grow in another, or be amorphous.", "method": "Plane-wave PAW DFT in our DFT code. rev-vdW-DF2 made the structures and vibrations, from starts that learned potentials proposed, and r²SCAN+rVV10, optB88-vdW and RPBE are single points on those structures. optB88-vdW is close kin to rev-vdW-DF2, so their agreement shows little, and RPBE has no dispersion, so it binds large fragments too weakly. A star marks what is adsorbed. Each fragment is alone in its cell on a clean face, where a film that grows is crowded and rough. Energies are electronic, with no zero-point energy unless they say so. The slab is Al110Zr30, with its lowest 80 atoms held, in a cell of 2.45 nm² by 27.5 Å, with a dipole correction. Its k-mesh is 2×2 shifted for structures and 2×2 shifted for energies, which are extrapolated from a Gaussian smearing of 0.2 eV. Each energy had a search for lower electronic states. rev-vdW-DF2's also tested for a magnet, and the other methods have spin only where it found one. Wavenumbers are with the slab held still, so by the reduced mass the stretch of a bond to one of its atoms is too low, by up to about half where that atom is much the lighter. Reactants and products are each at their lowest found, and apart, from runs that aren't among those timed here. Atoms count as bonded within 1.22 times the sum of their covalent radii plus 0.1 Å, and hollows of different stacking aren't told apart.", "search": "The learned potential PET-MAD began 18 scans and 40 guesses with the bonds half made, and refined the lowest, which it also tried at 24 other places. Another learned potential climbed from 32 copies of the lowest tops. DFT tried 3 of the lowest paths, and a lower one may exist. Moves between sites and conformers are taken to be faster than the step. One calculator jumped between all these structures, which is the likely cause of any warning on its trajectory's energy.", "known_errors": ["Against 15 barriers of small molecules on Ru, Rh, Ir and NiAl, derived from measurements (three are those of functionals that match molecular beams, one of them RPBE), the mean absolute error was 0.41 eV (46% of the mean size) in rev-vdW-DF2, 0.50 (55%) in r²SCAN+rVV10, 0.35 (39%) in optB88-vdW and 0.16 (18%) in RPBE. On average rev-vdW-DF2 put the 7 from the gas 0.56 eV (77%) too low, the 5 splittings on the surface 0.29 eV (31%) too low and the 3 recombinations 0.28 eV (22%) too high. In rev-vdW-DF2, 29 differences between them of over 0.2 eV (0.87 on average) were 58% off, and 86% had the right sign. So rev-vdW-DF2 missed our pass mark (0.2 eV and 25%, with differences under 50% off and 85% right in sign). RPBE met it. Trends between faces are barely tested. No measured case had a halogen, a precursor or a large ligand, or was on Mo or a silicide.", "In all 26 whole reactions that were checked against tabulated enthalpies (of metal halides, carbonyls and RuO₄), all four methods put the way from the gaseous precursor to the film too far uphill, by a mean 1.6 to 1.9 eV a molecule (47% to 57% of the mean size). Their spread doesn't show this error, and how it's shared among the steps is unknown.", "A random 162 steps were searched again on PET-MAD alone, about three times as hard and from another seed. In rev-vdW-DF2 its top was over 0.1 eV lower (about 14% of a typical barrier) in 24, and that much higher in 11. Only 10 of the lower ones were converged saddles that lead to the products, and those were at most 0.5 eV lower.", "As a test of the program alone, VASP made r²SCAN+rVV10 single points on the same structures for 1099 steps of smaller fragments without spin. Its barriers differed from our DFT code's by a mean 0.004 eV (0.6% of their mean size), and by at most 0.03."], "outcome": "The top is a saddle that was converged on DFT's forces, with a negative curvature along its mode. DFT relaxations from its two sides gave the structures before and after it. Those could stop at 0.05 eV/Å, so either may be a shelf and no true minimum.", "top_above_the_reactants_eV": {"rev-vdW-DF2": 0.67, "r²SCAN+rVV10": 0.71, "optB88-vdW": 0.73, "RPBE": 1.02, "range": "0.35 eV, 45% of their mean size (0.06 eV without RPBE)"}, "reaction_energy_eV": {"rev-vdW-DF2": 0.2, "r²SCAN+rVV10": 0.24, "optB88-vdW": 0.21, "RPBE": 0.21, "range": "0.04 eV, 19% of their mean size (0.04 eV without RPBE)", "signs": "agree"}, "rates": {"about": "By transition-state theory, at kT/h over the highest in free energy of the top and the two sides, with no tunnelling, diffusion or count of equivalent paths. Where two fragments meet, a constant is per site, and is to be multiplied by both coverages. The adsorbate's atoms vibrate harmonically on a rigid slab, with imaginary modes and those under 50 cm⁻¹ raised to that, which understates the entropy of what is loosely bound.", "°C": [200, 300, 400], "forward": {"rev-vdW-DF2_zero_point_change_to_the_top_eV": -0.09, "rev-vdW-DF2_prefactor_over_the_top_at_300_°C_per_s": "1.0e+12", "log10_rate_constant_per_s": {"rev-vdW-DF2": [5.7, 6.8, 7.7], "r²SCAN+rVV10": [5.3, 6.5, 7.4], "optB88-vdW": [5.1, 6.3, 7.2], "RPBE": [2.0, 3.8, 5.1], "range": [3.7, 3.0, 2.6], "range_without_RPBE": [0.6, 0.5, 0.5]}}, "backward": {"rev-vdW-DF2_zero_point_change_to_the_top_eV": -0.03, "rev-vdW-DF2_prefactor_over_the_top_at_300_°C_per_s": "8.2e+11", "log10_rate_constant_per_s": {"rev-vdW-DF2": [7.2, 8.0, 8.6], "r²SCAN+rVV10": [7.1, 8.0, 8.6], "optB88-vdW": [6.6, 7.6, 8.2], "RPBE": [3.6, 5.1, 6.1], "range": [3.6, 2.9, 2.5], "range_without_RPBE": [0.6, 0.4, 0.4]}}}, "in_rev-vdW-DF2": {"apart": {"ZrHCp2Cl*": "Zr to 2 Al; Cl to 1 Al; H to 1 Al", "ZrCp2Cl*": "Zr to 1 Al; Cl to 1 Al", "H*": "H to 2 Al"}, "along_the_path": {"before": {"eV_against_the_top_on_the_structures_mesh": -0.01, "parting_Zr1–H23_Å": 2.33, "bonded": "Zr to 2 Al and 1 Zr; C to 1 Al; Cl to 1 Al; H to 1 Al and 1 Zr"}, "top": {"eV_against_the_top_on_the_structures_mesh": 0.0, "parting_Zr1–H23_Å": 2.69, "bonded": "Zr to 2 Al; C to 1 Al; Cl to 1 Al; H to 1 Al and 1 Zr"}, "after": {"eV_against_the_top_on_the_structures_mesh": -0.02, "parting_Zr1–H23_Å": 3.09, "bonded": "Zr to 2 Al; C to 1 Al; Cl to 1 Al; H to 2 Al and 1 Zr"}}, "at_the_top": {"bonds_to_the_slab_Å": {"Zr1–Al(s)": [2.98, 3.33], "C20–Al(s)": [2.5], "Cl22–Al(s)": [2.38], "H23–Al(s)": [1.82], "H23–Zr(s)": [2.02]}, "own_bonds_Å": {"Zr1–C2": 2.55, "Zr1–C4": 2.54, "C2–C4": 1.42, "Zr1–C6": 2.54, "C4–C6": 1.42, "Zr1–C8": 2.51, "C6–C8": 1.41, "Zr1–C10": 2.53, "C2–C10": 1.41, "C8–C10": 1.43, "Zr1–C12": 2.55, "Zr1–C14": 2.49, "C12–C14": 1.41, "Zr1–C16": 2.5, "C14–C16": 1.43, "Zr1–C18": 2.58, "C16–C18": 1.41, "Zr1–C20": 2.6, "C12–C20": 1.44, "C18–C20": 1.43, "Zr1–Cl22": 2.7}, "bader_charge_e": -1.07, "bader_charges_e": {"Zr1": 1.64, "C2": -0.15, "C4": -0.15, "C6": -0.12, "C8": -0.15, "C10": -0.16, "C12": -0.15, "C14": -0.14, "C16": -0.14, "C18": -0.11, "C20": -0.33, "Cl22": -0.8}, "work_function_eV": {"clean": 4.21, "with_it": 3.72}, "d_band_centre_of_the_bonded_atoms_when_clean_eV": 1.24, "largest_move_of_a_slab_atom_Å": 0.24, "wavenumbers_cm-1": "23i 49 58 70 84 98 104 118 139 155 178 197 217 240 260 271 297 313 321 581 585 592 594 765 775 779 785 789 802 821 828 829 838 871 881 890 900 952 963 991 1002 1015 1040 1050 1056 1061 1108 1125 1228 1236 1244 1334 1359 1365 1368 1404 1420 1426 1429 2966 3083 3096 3129 3133 3140 3144 3145 3155 3159", "structure_Å": "Zr1 0.00 0.00 2.45; C2 2.52 -0.42 2.41; H3 3.00 -0.82 1.52; C4 1.99 -1.19 3.48; H5 1.98 -2.28 3.53; C6 1.52 -0.29 4.47; H7 1.09 -0.56 5.43; C8 1.68 1.03 4.00; H9 1.41 1.95 4.52; C10 2.33 0.95 2.73; H11 2.66 1.81 2.14; C12 -1.69 -1.85 2.93; H13 -1.65 -2.85 2.49; C14 -1.12 -1.43 4.15; H15 -0.50 -2.05 4.79; C16 -1.54 -0.09 4.41; H17 -1.26 0.52 5.27; C18 -2.39 0.32 3.37; H19 -2.87 1.29 3.26; C20 -2.48 -0.76 2.44; H21 -3.33 -0.89 1.75; Cl22 -0.43 2.65 2.13; H23 0.91 1.28 0.27; Al(s) -2.19 -0.44 -0.02; Al(s) 0.22 -1.96 0.22; Al(s) -0.13 3.27 -0.15; Zr(s) 0.08 0.56 -1.42; Al(s) 2.54 1.65 -0.44"}}, "notes": ["Whatever has over nine atoms other than H is in a wider cell than the rest. Each energy is taken against its own cell's clean slab."], "run_times": ["a search for a fragment's poses with the learned potential PET-MAD (163 atoms): 1,819 s on 16 vCPUs (Intel Xeon).", "a search for a step's saddles with the learned potential PET-MAD (163 atoms): 1,280 s on 16 vCPUs (AMD EPYC).", "rev-vdW-DF2 search for a saddle and its ends in our DFT code, with the learned potential PET-MAD choosing the steps, 2 runs (163 atoms): 1,718 to 2,932 s each on 16 vCPUs (AMD EPYC, Intel Xeon).", "rev-vdW-DF2 relaxation of a slab in our DFT code (140 atoms): 65 s on 16 vCPUs (AMD EPYC).", "rev-vdW-DF2 single point on a slab in our DFT code, with a search for lower electronic states, 3 runs (140 to 163 atoms): 54 to 720 s each on 16 vCPUs (AMD EPYC, Intel Xeon).", "r²SCAN+rVV10 single point on a slab in our DFT code, with a search for lower electronic states, 2 runs (140 to 163 atoms): 174 to 318 s each on 16 vCPUs (AMD EPYC, Intel Xeon).", "optB88-vdW single point on a slab in our DFT code, with a search for lower electronic states, 2 runs (140 to 163 atoms): 66 to 87 s each on 16 vCPUs (AMD EPYC, Intel Xeon).", "RPBE single point on a slab in our DFT code, with a search for lower electronic states, 2 runs (140 to 163 atoms): 33 to 150 s each on 16 vCPUs (AMD EPYC, Intel Xeon).", "searches for saddles and their ends with a learned potential, and not DFT (163 atoms): 25 s on one shared H100.", "rev-vdW-DF2 force constants of an adsorbate by finite differences in our DFT code, 4 runs (163 atoms): 1,153 to 2,149 s each on 16 vCPUs (AMD EPYC, Intel Xeon)."]}